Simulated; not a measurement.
{"formula": "In3AsO7", "space_group": "C222_1", "property": "large polarons", "method": {"name": "r²SCAN, by Fröhlich's model and Feynman's solution of it, from the band masses, the Born charges and the vibrations at Γ", "program": "dft", "known_error": "In our tests on six simple semiconductors and halides, the electrons' coupling lay within 20% of the value that follows from measurements in five (listed by Devreese, arXiv:cond-mat/0004497) and was half of it in CuCl (whose measured phonon we took from memory), and holes, edges of d or f bands and compounds of Pb, Bi or Po weren't tested."}, "notes": ["Spin–orbit coupling is left out. Where an edge is made of the levels of In or As, other than s levels, it can change that carrier's mass severalfold, and the other values change with the mass.", "Masses are in electron masses, at the polar phonons' energy from each band edge, and α is the Fröhlich coupling. The model leaves out short-range forces, which can trap a carrier whatever its α.", "Here k is in the reciprocal vectors of the cell that is given.", "The remaining notes are on the crystal's structure and ground state.", "The gap of an oxide of Zn, Cd, In or tetravalent Sn in r²SCAN is often half the real one."], "caution": "Some of these results are doubtful; see the notes after them.", "values": {"electron_frohlich_coupling": 1.43, "electron_polaron_binding_meV": 75, "electron_polaron_mass_m_e": 0.27, "hole_frohlich_coupling": 3.85, "hole_polaron_binding_meV": 215, "hole_polaron_mass_m_e": 4.5, "mean_longitudinal_polar_phonon_meV": 52}, "structure": {"cell": {"a": 7.125, "b": 9.996, "c": 7.019}, "sites": [["In", "4a", 0.0196, 0, 0], ["In", "8c", 0.2379, 0.2652, 0.7522], ["As", "4a", 0.5015, 0, 0], ["O", "4b", 0, 0.1286, 0.25], ["O", "4b", 0, 0.5493, 0.25], ["O", "4b", 0, 0.86, 0.25], ["O", "8c", 0.1825, 0.3738, 0.0256], ["O", "8c", 0.1903, 0.3768, 0.4775]], "relaxed_in": "r²SCAN", "starting_structure": "a calculated one from the Alexandria database"}, "ground_state": {"method": "r²SCAN", "program": "dft", "energy_above_hull_meV_per_atom": 25, "magnetic_order": "none"}, "notes_on_the_results": {"notes": ["ε∞ is 4.41 and ε₀ is 24.8, and 1/ε∞ − 1/ε₀, as a mean over directions, is 0.180. The longitudinal polar modes that screen most lie between 12 and 89 meV. One mean stands for them only roughly.", "Electrons, at Γ: the conductivity mass is 0.21, and α uses ⟨√m⟩² = 0.21. Summed over the polar modes, α is 1.43, and with a mean phonon of 52 meV the length √(ħ/2mω) is 18.9 Å. The polaron is bound by 75.2 meV, and its mass is 0.27.", "Holes, at the zone-boundary point k = (0, 1, 0): the conductivity mass is 1.5, and α uses ⟨√m⟩² = 1.6. Summed over the polar modes, α is 3.85, and with a mean phonon of 53 meV the length √(ħ/2mω) is 6.7 Å. The polaron is bound by 215 meV, and its mass is 4.5. With the band's anisotropy, the coupling adds to the polaron's mass, to first order, as α = 4.87 would in a round band. By direction and band, the masses run from about 0.72 to 5.0 or more, so one mass stands for them only roughly.", "Each band within 0.12 eV of an edge is calculated out to 0.4 Å⁻¹ from it, and interpolated smoothly between the calculated directions. The conductivity mass is from the carriers' mean squared speed in those bands, by Boltzmann's weights. Their kT is set to two fifths of the phonons' energy, so that a parabolic band's current would be carried at that energy.", "For the coupling and the range of masses, a band is taken as a parabola in each direction, which understates α and the polaron's mass where it flattens further out. Where it doesn't reach the phonons' energy, the parabola is fitted where it comes nearest to that, and is rough. In the coupling, a split-off band counts by its Boltzmann factor at 300 K, or is left out if it's over 0.04 eV away and flat in some direction. A polaron's mass is the conductivity mass times the factor that Feynman's whole solution gives for the ellipsoid that best fits its band.", "In this method a strain lowers the structure's energy, so it is mechanically unstable, and these values are for it undistorted."]}, "run_times": {"this_property": ["r²SCAN DFPT Γ-point phonons, permittivity and Born charges with their ground state (22 atoms, 60 k-points, further k-points of its own for the field's response): 2.5 min on 16 vCPUs (AMD EPYC).", "r²SCAN DFPT Γ-point phonons with their ground state (22 atoms, 216 k-points): 3.0 min on 16 vCPUs (AMD EPYC).", "r²SCAN single point with band energies, 2 runs (22 atoms, 48 k-points, bands at 56 k-points): 15 s each on 16 vCPUs (AMD EPYC).", "Together these used 97 vCPU-minutes."]}}